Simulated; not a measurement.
{"material": "amorphous Si₆₃Zn₂₅Al₁₂ oxide", "nominal_atomic_percent": {"Al": 4.46, "O": 62.83, "Si": 23.42, "Zn": 9.29}, "how_its_cells_were_made": "The learned potential PET-MAD-S 1.6 cooled 6 melts of about 99 atoms (starting temperature 3900 to 4500 K) at 86 to 98 K/ps, with its pressure corrected to DFT's, to 45% of their starting temperature, and then to 300 K in a few ps. VASP, in r²SCAN+rVV10 without spin, then relaxed each glass's atoms and volume at 0 K. Springs kept the hot anions from pairing. So fast a quench leaves more disorder than a real glass has, and the composition may really crystallise or unmix.", "cell": "Number 5 of 6. One cell's values scatter about the glass's.", "atoms_in_the_cell": {"Al": 4, "O": 64, "Si": 24, "Zn": 10}, "structure": {"method": "A learned potential's quench, last relaxed in r²SCAN+rVV10 by our DFT code.", "cubic_cell_side_angstrom": 11.398, "positions_angstrom": {"Al": [[8.15, 6.37, 10.03], [7.55, 7.54, 7.45], [1.99, 3.4, 5.18], [0.35, 10.4, 4.31]], "O": [[9.59, 1.65, 10.78], [1.74, 10.65, 5.25], [5.25, 1.91, 5.14], [4.78, 7.18, 10.8], [4.07, 2.27, 7.63], [7.31, 9.12, 6.84], [0.64, 3.56, 4.13], [8.59, 2.42, 8.23], [11.2, 10.51, 9.73], [10.96, 5.6, 7.82], [1.16, 6.05, 3.0], [0.37, 8.57, 4.29], [10.23, 0.47, 7.72], [4.38, 7.4, 8.1], [6.77, 2.72, 10.11], [10.38, 10.57, 0.87], [10.98, 5.58, 0.85], [2.66, 1.87, 5.47], [5.89, 3.95, 3.31], [1.39, 5.95, 10.37], [10.05, 5.29, 3.72], [6.48, 4.09, 8.15], [2.39, 8.46, 10.07], [2.04, 4.25, 0.77], [7.02, 3.73, 5.61], [9.58, 1.11, 2.54], [1.54, 11.4, 7.77], [7.45, 1.93, 3.68], [0.03, 3.68, 10.64], [1.49, 3.85, 6.96], [10.16, 10.13, 5.16], [8.98, 7.2, 8.42], [2.58, 9.09, 7.18], [5.3, 6.29, 4.3], [0.04, 7.83, 9.15], [6.74, 7.39, 9.07], [5.2, 9.51, 9.49], [6.96, 5.77, 11.17], [0.56, 1.6, 9.43], [3.94, 11.3, 6.56], [7.28, 6.13, 6.55], [8.1, 11.29, 9.32], [2.43, 10.72, 0.28], [3.33, 7.14, 5.61], [7.33, 0.55, 1.34], [10.75, 8.05, 6.71], [9.27, 7.26, 11.02], [0.61, 5.81, 5.45], [7.63, 6.04, 3.13], [9.74, 7.45, 2.19], [3.12, 4.65, 4.7], [7.6, 0.35, 6.9], [3.19, 2.98, 10.02], [4.85, 5.08, 6.55], [1.99, 6.43, 7.62], [3.72, 2.31, 1.15], [9.18, 7.61, 4.68], [4.6, 4.57, 11.29], [0.34, 1.46, 0.79], [0.53, 11.29, 2.85], [8.65, 4.75, 9.49], [7.82, 10.71, 3.66], [5.34, 6.13, 1.8], [0.32, 7.99, 0.3]], "Si": [[6.38, 2.83, 4.41], [10.83, 0.43, 1.81], [3.38, 3.53, 0.17], [8.0, 0.65, 2.81], [0.91, 5.38, 6.99], [0.16, 0.2, 8.61], [0.77, 4.88, 0.02], [10.36, 7.09, 0.75], [11.11, 2.13, 10.78], [3.06, 7.57, 7.21], [8.65, 0.81, 8.02], [10.53, 7.16, 8.04], [6.1, 5.56, 3.1], [2.45, 10.62, 6.65], [7.76, 3.52, 9.06], [5.46, 5.91, 0.21], [6.45, 4.79, 6.67], [4.15, 5.71, 5.24], [0.26, 5.1, 3.92], [4.05, 1.52, 6.18], [9.12, 6.58, 3.41], [10.4, 8.52, 5.22], [1.14, 7.54, 10.28], [5.23, 7.87, 9.41]], "Zn": [[5.01, 2.98, 9.19], [7.64, 1.67, 11.37], [7.98, 10.44, 5.47], [0.7, 9.98, 0.02], [6.7, 10.31, 8.23], [2.51, 0.97, 1.05], [2.21, 2.67, 8.39], [3.59, 9.87, 10.51], [1.77, 7.25, 4.29], [9.43, 10.93, 10.64]]}}, "density": {"method": "The volume that VASP's r²SCAN+rVV10 gave after the learned potential's quench.", "known_error": "It was 4% from the measured density (root mean square) in 45 oxide glasses and dense films.", "g_per_cm3": 2.76}, "thermal_conductivity": {"method": "Calculated by the harmonic theory of Allen and Feldman, in r²SCAN+rVV10 without spin, by our plane-wave PAW DFT code. That relaxed the cell's atoms again at its volume, to 0.003 eV/Å, and found its force constants by perturbation theory, at 500 eV and Γ. They were interpolated to 4×4×4 wavevectors, with the long-ranged forces of the Born charges. A mode's diffusivity sums its couplings to the others by the heat flux, and we gave that sum's delta function a Gaussian's standard deviation of 1.4 meV, which is four spacings of the lower half of the modes. The modes have Bose–Einstein statistics, and the structure is frozen at every temperature. Anharmonicity, the long free paths of sound waves, any electrons' heat and a film's interfaces are left out.", "known_error": "It usually reads low, and it failed its check on films. For about 55 bulk oxide glasses at room temperature, it gave a median 0.8 of the measured value, and 0.65 to 1.1 for eight in ten. About a quarter of those were measured as diffusivities, which we multiplied by our own heat capacities. For 19 oxide and nitride films the median was 0.8 too, but that range was 0.5 to 1.6, and it predicted the changes between one laboratory's films no better than assuming none. In–Zn and In–Ga–Zn oxides read 0.45 to 0.75, and no oxide of Hf or Zr could be checked. Other temperatures are nearly unchecked, and the cold values can be much lower still, as Si₃N₄'s was at 100 K.", "at_300_k_w_per_m_k": 0.731, "along_x_y_and_z_at_300_k_w_per_m_k": [0.788, 0.667, 0.739], "by_temperature_w_per_m_k": {"100 K": 0.384, "150 K": 0.521, "200 K": 0.615, "250 K": 0.681, "300 K": 0.731, "400 K": 0.8, "500 K": 0.842, "600 K": 0.87}}, "dielectric_response": {"method": "Perturbation theory in r²SCAN+rVV10 by our DFT code, on a shifted 2×2×2 mesh, with the ions' part from the harmonic modes at Γ. One soft mode can dominate that part in a cell.", "known_error": "These weren't themselves checked against measurements. In 356 oxide cells both constants were a median 2% above those of a method in VASP, whose static constant erred by about 25% against measured oxides. That one was 1.6 to 1.8 times too high for five of nine films with much La or Zr, and only 0.4 to 0.6 of the four highest measured constants, those of Nb₂O₅, SrTa₂O₆, LaLuO₃ and a bismuth borate.", "electronic_dielectric_constant": 2.38, "static_dielectric_constant": 5.41, "mean_born_charges_e": {"Al": 2.66, "O": -1.64, "Si": 3.14, "Zn": 1.93}}, "run_times": ["r²SCAN+rVV10 relaxation, perturbation theory with a field and Allen–Feldman sums in our DFT code (102 atoms): 490 s on 16 vCPUs (AMD EPYC)."]}